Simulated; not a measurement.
{"formula": "Sr3Au2", "space_group": "P4/mbm", "property": "orbital make-up of the electronic states", "method": {"name": "r²SCAN, with Löwdin's projections of the states", "program": "our DFT code", "known_error": "In our tests on 61 crystals, our DFT code and VASP agreed within 0.05 eV on a centre and 1 point on a share nine times in ten, but another choice of orbitals often changes a share by 10 to 60% of itself, and typically moves a centre by 0.1 eV, or by 0.3 for an early metal's d and 0.7 for a metal's p."}, "notes": ["Our DFT code projects the states on free atoms' orbitals, made orthogonal by Löwdin's method, and our own script averages over energy, so counts and shares are approximate.", "A shell's centre is the mean energy of the middle 80% of its filled states, over all its element's atoms, and its marks are the means around their 10% and 90% points. Its count includes its share of the bonds, so a formally empty shell has one too.", "Energies are from the Fermi level, and states are counted down to −12 eV. A shell may have gaps between its marks, so its centre is a mean and needn't be a level. Weight in a distant band can pull a mark far out, and the centre too.", "Densities of states are of both spins, and are converged to about 5%, except beside narrow peaks and in dips. Those at the Fermi level are averaged over about 0.1 eV, so beside a steep edge they take in its tail.", "The rest of the states lies in shells that aren't named, such as most elements' outer s, or in no orbital, as between the atoms. Most metals' empty p shells aren't projected on, so their neighbours' counts and shares take in part of that weight.", "The empty d shell of Sr is projected on for the shares, and not for the counts.", "The d shell of Sr is wide enough to take in part of the neighbours' states, so its weight at the Fermi level can be too high.", "These states are calculated without spin–orbit coupling, which would split Au 5d."], "caution": "The crystal's structure or ground state is in some doubt; see the notes after the results.", "values": {"filled_shells": {"Au 5d": {"electrons_per_atom": 9.9, "centre_eV": -4.64, "lower_mark_eV": -5.0, "upper_mark_eV": -4.2}}, "states_at_the_fermi_level_per_eV_per_atom": 0.75, "mean_states_per_eV_per_atom_in_ranges_from_the_fermi_level": {"−1.5 to 0 eV": 0.46, "−0.3 to 0 eV": 0.57, "0 to 0.3 eV": 0.67, "0 to 1.5 eV": 0.99}, "shares_at_the_fermi_level_percent": {"Sr 4d": 62, "Au 5d": 2, "the rest": 36}, "states_at_the_fermi_level_per_eV_per_atom_of_its_element": {"Sr 4d": 0.77, "Au 5d": 0.046}}, "structure": {"cell": {"a": 8.405, "c": 4.566}, "sites": [["Sr", "2a", 0, 0, 0], ["Sr", "4h", 0.1617, 0.6617, 0.5], ["Au", "4g", 0.3707, 0.8707, 0]], "relaxed_in": "r²SCAN", "starting_structure": "a calculated one from the Open Quantum Materials Database"}, "ground_state": {"method": "r²SCAN", "program": "our DFT code", "energy_above_hull_meV_per_atom": 21, "magnetic_order": "none"}, "notes_on_the_results": {"notes": ["Within 1.5 eV of the Fermi level the density of states, per eV and atom and averaged over about 0.1 eV, is highest (1.59) at +1.05 eV. It stays above half of that from +0.63 to +1.43 eV. Within 1.5 eV of the Fermi level it is lowest (0.17) at −0.75 eV.", "The remaining notes are on the crystal's structure and ground state.", "The crystal lies 21 meV per atom above another structure of this formula, a measured one (COD 1510468) in space group R-3."]}, "run_times": {"this_property": ["Our DFT code, r²SCAN single point with density of states, 2 runs (10 atoms, 200 k-points, 960-point k-mesh for the density of states): 23 to 26 s each on 16 vCPUs (AMD EPYC).", "Of these, the runs added for the analysis of the shells (methods run: r²SCAN) used 6.1 vCPU-minutes.", "Of these, the runs added for the analysis of the Fermi level (methods run: r²SCAN) used 6.9 vCPU-minutes.", "A calculation may also rest on runs that weren't added for it."]}}